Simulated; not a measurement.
{"formula": "Ta6RhAu", "space_group": "Pm-3", "property": "relaxed structure and formation energy", "method": {"name": "r²SCAN", "program": "our DFT code", "known_error": "On alloys and other crystals with few anions or none in our tests, it missed measured formation enthalpies by 0.05 eV per atom and volumes by 1.5% on average. Its competing phases and elements may have used any of our builds. Put on one zero, their energies agreed within 0.13 meV per atom in nine of ten, but about one magnetic run in fifty ended in another state."}, "notes": ["A learned potential took the relaxation's first steps, and DFT finished it. No distortion of lower symmetry was looked for, except any that an order of spins or orbitals brings, so the crystal may be unstable against one.", "The values with spin–orbit coupling rest on a further run, with no atom moved. All the others leave it out. In our tests on six compounds, our DFT code and VASP differed by 0.01 eV per atom on average in the coupling's effect on the formation energy.", "The hull is built from a list of measured and predicted phases of these elements, in the same method. Most of those were relaxed by a learned potential and then loosely by DFT, which in a few left the potential's cell as it was.", "In our tests the cohesive energies of 22 transition metals missed by 0.4 eV per atom on average, and a compound carries its elements' errors in proportion.", "The states at the Fermi level are averaged over about 0.1 eV.", "The formation energy is relative to bcc Ta, fcc Rh and fcc Au.", "Our list of phases has no other structure of this formula, so none was compared."], "values": {"formation_energy_eV_per_atom": -0.213, "energy_above_hull_meV_per_atom": 27, "cohesive_energy_eV_per_atom": 7.29, "band_gap_eV": 0.0, "states_at_fermi_level_per_eV_per_atom": 0.79, "unenhanced_sommerfeld_coefficient_mJ_per_K2_per_mol_of_atoms": 1.86, "density_g_per_cm3": 16.62, "volume_Å3_per_atom": 17.31, "magnetic_order": "none", "formation_energy_with_spin_orbit_eV_per_atom": -0.232, "band_gap_with_spin_orbit_eV": 0.0, "states_at_fermi_level_with_spin_orbit_per_eV_per_atom": 0.78, "dimensions_of_bonding": 3, "is_polar": false, "nearest_neighbours_Å": {"Ta–Ta": 2.56, "Ta–Rh": 2.89, "Ta–Au": 2.9}, "neighbours": {"Ta": "10 Ta (1 at 2.56, 1 at 2.61 and 8 at 3.17 Å), 2 Rh at 2.89 Å and 2 Au at 2.90 Å", "Rh": "12 Ta at 2.89 Å [icosahedron]", "Au": "12 Ta at 2.90 Å [icosahedron]"}, "lowest_mixture_of_other_formulas": [{"formula": "Ta3Rh", "space_group": "Pm-3n", "share_of_atoms": 0.5, "formation_energy_eV_per_atom": -0.364, "structure_is_by_analogy": true}, {"formula": "Ta8Au", "space_group": "I4/mmm", "share_of_atoms": 0.26, "formation_energy_eV_per_atom": -0.062, "structure_is_from": "Alexandria"}, {"formula": "Ta3Au2", "space_group": "I4/mmm", "share_of_atoms": 0.24, "formation_energy_eV_per_atom": -0.172, "structure_is_by_analogy": true}], "energy_above_that_mixture_meV_per_atom": 27}, "structure": {"cell": {"a": 5.173}, "sites": [["Ta", "6f", 0.2473, 0, 0.5], ["Rh", "1a", 0, 0, 0], ["Au", "1b", 0.5, 0.5, 0.5]], "relaxed_in": "r²SCAN", "before_relaxation": {"source": "a calculated one, made by putting other elements into a structure from the Materials Project or the Crystallography Open Database and relaxing it with the learned potential PET-OMat", "space_group": "Pm-3", "cell": {"a": 5.198}, "sites": [["Ta", "6f", 0.2469, 0, 0.5], ["Rh", "1a", 0, 0, 0], ["Au", "1b", 0.5, 0.5, 0.5]]}}, "notes_on_the_results": {"notes": ["No lower state came from starting with parallel or opposed spins."]}, "run_times": {"relaxation_and_ground_state": ["The learned potential PET-MAD, first guess at the structure, which DFT may not use (8 atoms): 13 s on 4 vCPUs (AMD EPYC).", "Our DFT code, r²SCAN single point, 17 runs: from 4 s (8 atoms, 256 k-points, light settings) to 43 s (16 atoms, 128 k-points, spin-polarised, light settings) on 4 vCPUs, summing to 4.8 min.", "Our DFT code, r²SCAN relaxation (8 atoms, 250 k-points, 5 steps): 10 s on 4 vCPUs (Intel Xeon 6975P-C).", "Our DFT code, r²SCAN single point with band energies (8 atoms, 432 k-points, bands at 100 k-points): 17 s on 4 vCPUs (Intel Xeon 6975P-C).", "Our DFT code, r²SCAN single point with density of states (8 atoms, 128 k-points, 1,024-point k-mesh for the density of states): 17 s on 4 vCPUs (Intel Xeon Platinum 8259CL).", "Our DFT code, r²SCAN+SOC single point with density of states (8 atoms, 128 k-points, 1,024-point k-mesh for the density of states): 18 s on 4 vCPUs (Intel Xeon 6975P-C).", "Together these used 24 vCPU-minutes."]}}